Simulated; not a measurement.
{"series": "Guests put into the same voids of amorphous TaB₂, in which only the guest changes", "guest": "La", "host": "amorphous TaB₂", "what": "One extra La atom, put in turn into each cell's roomiest void and the roomiest that lies 4.5 Å or more from that, and the lowest way that was found out of the place in which it comes to rest. That can be the site of a host atom, which it has pushed away. These are single hops, often uphill or with neighbours moving too, and not a path across the film.", "method": "Plane-wave PAW DFT in our DFT code, in neutral cells at the host's own lattice, with a Gaussian smearing of 0.1 eV and no vibrational terms. r²SCAN relaxed the atoms to about 0.025 eV/Å, and ran climbing-image elastic bands to 0.06, at the one k-point (¼, ¼, ¼) and without the program's default test that a top has only one unstable direction. Its energies are single points with a search for lower electronic states, on a shifted 2×2×2 mesh, with a smooth cutoff centred on 510 eV, and are extrapolated to no smearing. PBEsol and RPBE have the same structures, scaled to the host's volume in that functional, with no relaxation or search of their own, so a very low barrier can come out negative. They start from r²SCAN's state, or for a foreign guest from V to Ni afresh, with a moment on it.", "search": "The learned potential PET-MAD-S 1.6 let the guest fall, up to six times, to any lower state that it found within 2 Å or behind a barrier under 0.3 eV. It then pulled it in up to 16 directions until it rested in a well 2 Å or more away, and relaxed up to six of those paths. r²SCAN ran up to four of the lowest. From r²SCAN's start, another learned potential then made bands to up to 32 points around the guest, and r²SCAN ran up to three of the lowest. Where r²SCAN met a lower start, both searches proposed again from there, for up to six rounds in all. r²SCAN's lowest band from the last start that moves the guest 1.8 Å or more is given, with any that ends in a well preferred.", "definitions": "The solution energy is the cell's with the guest, less the host's and that of an atom of the guest's element. Where the host relaxed to a lower state once the guest was taken out, that state is the reference (host_settled_by_eV). The barrier is the path's top over its start, and the top over the element is the sum of those two. Any settling of the glass along the path counts in its top and end. An element's reference is its crystal, relaxed in each functional: double hexagonal close-packed La. A rate is (kT/h) exp(−barrier/kT), with that prefactor assumed, for a guest that is already at the start. It ignores the hop back, and so is no rate of diffusion. Neighbours lie within 0.45 Å of the sum of the two covalent radii. Charges and volumes are Bader's, and are null where the program warned of unstable basins at or beside the guest, and for Be, whose charges proved erratic. Moments are Hirshfeld's, and in a host that is otherwise no magnet a small one on the cell alone may be an artefact. atoms_near lists those within 3.6 Å of the guest, by their x, y and z from it in Å. band is at the one k-point, and gives each image's distance of the guest from its start in Å, and its energy in eV. Of the other bands, an unfinished one was usually stopped as too high, so its top is no saddle, and one to no well ends under 0.05 eV below its top. band's_warnings are the program's own codes. estimated_change_at_a_relaxed_volume_eV comes from the pressures and the bulk modulus, and isn't included in any value.", "lab_check": "This missed its check. It rests on three loose measurements of Cu's activation energy, with a mark of 25% on average. The last probably includes the energy of solution, and our mean top over the element is 58% under it. We found no value that we could use for amorphous Ta–N, Ta–Si–N, Ti–Si–N, W–N or a carbide. In 32 scored cases in metallic glasses the same barrier was on average 53% off, and too low in all. So these single hops' barriers and rates shouldn't be taken for those of long-range diffusion. No solution energy was checked.", "known_errors": "Sites differ, so in nitrides and carbides a case's mean solution energy has a standard error of about 0.24 eV (34% of its typical size), and its mean barrier one of 0.23 eV (18%). In other hosts those are 0.16 eV (26%) and 0.18 eV (16%). A missed path leaves a barrier too high, and a missed site leaves a solution energy too high and usually its barrier too low. A settling of the glass that no run exposed counts as binding, and leaves a solution energy too low. The later rounds of the search lowered the first round's top by over 0.1 eV in 161 of 791 voids. In 5% of hops the motion across the top is chiefly the host's, so the barrier of the guest's own step may differ. In 15 cases, a search twice as hard from another seed moved 90 solution energies by a mean of 0.24 eV (31% of their mean size): 22 down and 14 up by over 0.1 eV, and at worst by 2.0. It moved 88 barriers by a mean of 0.29 eV (22% of their mean size): 22 down and 24 up by over 0.1 eV, and at worst by 2.5. It moved those 15 cases' mean barriers by a mean of 0.16 eV (12% of their mean size). Going from the one k-point to the mesh moved 1309 barriers of voids and vacancies by a mean of 0.05 eV (5% of their mean size), and a 3×3×3 mesh then moved 16 voids' barriers by a mean of 0.02 eV (1% of their mean size). VASP's r²SCAN, on the same structures, differed from 23 barriers by a mean of 0.005 eV (0.5% of their mean size). The test of a top's order left 13 voids' barriers unchanged, 12 of them in metallic glasses. Three more, in trial cells of nitrides, gave no comparison, as the repeat found a lower start. No larger cell was tried.", "the_host": {"cells": "3 periodic cells with no surface, chosen from four or five for a low energy and no strong Bragg peak, though so small a cell can be partly ordered or demixed. Learned potentials quenched them from the melt (NEP89, under 1 GPa, at about 40 K/ps). The learned PET-MAD-S 1.6 annealed each briefly and kept whichever of 520 or more local disturbances, swaps of unlike atoms among them, lowered it, and r²SCAN relaxed it to about zero stress. Such a glass can still settle further, and a deposited film can be more porous, less pure or crystalline.", "atoms_in_a_cell": {"B": 80, "Ta": 40}, "in_r²SCAN_without_spin": {"density_g_cm3": 11.28, "one_cell's_rough_bulk_modulus_GPa": 250, "states_at_the_Fermi_level_per_eV_and_atom": 0.24, "mean_Bader_charges_e": {"B": -0.72, "Ta": 1.44}}}, "over_the_voids": {"solution_energy_eV": {"count": 6, "mean": {"r²SCAN": 2.86, "PBEsol": 2.41, "RPBE": 2.62}, "r²SCAN's_range": [0.93, 5.02], "r²SCAN's_standard_error": 0.57, "methods'_agreement_beyond_0.05_eV": {"on_each_member's_sign": {"agree": 6, "disagree": 0}, "on_each_pair's_order": {"agree": 15, "disagree": 0}}}, "barrier_eV": {"count": 4, "mean": {"r²SCAN": 4.16, "PBEsol": 4.02, "RPBE": 3.96}, "r²SCAN's_range": [2.32, 6.53], "r²SCAN's_standard_error": 0.93, "methods'_agreement_beyond_0.05_eV": {"on_each_member's_sign": {"agree": 4, "disagree": 0}, "on_each_pair's_order": {"agree": 6, "disagree": 0}}}, "top_over_the_element_eV": {"count": 4, "mean": {"r²SCAN": 7.45, "PBEsol": 6.91, "RPBE": 6.96}, "r²SCAN's_range": [5.21, 8.98], "r²SCAN's_standard_error": 0.82, "methods'_agreement_beyond_0.05_eV": {"on_each_member's_sign": {"agree": 4, "disagree": 0}, "on_each_pair's_order": {"agree": 5, "disagree": 1}}}}, "voids": [{"cell": 1, "took_the_site_of_a_host_atom": "Ta", "no_barrier": "The search confirmed no path to another well. That sets no bound on its barrier.", "solution_energy_eV": {"PBEsol": 2.51, "RPBE": 2.87}, "in_r²SCAN": {"start's_distance_from_the_void_Å": 2.3, "at_the_start": {"neighbours": {"B": {"count": 12, "shortest_Å": 2.46, "mean_Å": 2.89}, "Ta": {"count": 9, "shortest_Å": 2.89, "mean_Å": 3.34}}, "charge_e": 1.34, "volume_Å³": 17.8, "moment_μB": 0.0, "atoms_near": "B 0.71 -2.35 0.15; B 1.93 -1.46 1.20; B -2.68 0.33 -0.57; B -2.02 -1.31 -1.40; B 1.15 1.40 2.12; B 2.38 1.04 -1.14; B 1.75 -0.05 -2.25; B 1.39 -0.31 2.50; Ta -1.44 2.25 -1.11; B -2.26 0.24 -2.12; B -2.11 -0.94 2.09; B -1.17 -0.78 -2.81; Ta 1.51 2.79 0.20; Ta -0.87 2.54 1.77; Ta -1.65 -2.73 0.45; B 0.35 -0.16 -3.21; Ta 0.11 -2.49 -2.12; Ta 3.01 -1.36 -0.93; B -2.38 0.87 2.33; Ta 0.21 -2.27 2.62"}, "host_atoms_displaced_over_1_Å_at_the_start": {"B": 5, "Ta": 1}, "rise_in_the_cell's_pressure_on_insertion_GPa": 5.54, "estimated_change_at_a_relaxed_volume_eV": {"solution_energy": -0.44}}}, {"cell": 1, "no_barrier": "The search confirmed no path to another well. That sets no bound on its barrier.", "solution_energy_eV": {"r²SCAN": 0.93, "PBEsol": 0.38, "RPBE": 0.85}, "in_r²SCAN": {"start's_distance_from_the_void_Å": 1.3, "at_the_start": {"neighbours": {"B": {"count": 14, "shortest_Å": 2.49, "mean_Å": 2.82}, "Ta": {"count": 10, "shortest_Å": 3.08, "mean_Å": 3.58}}, "charge_e": 1.49, "volume_Å³": 17.4, "moment_μB": 0.0, "atoms_near": "B 0.50 -0.99 -2.23; B -0.53 2.56 0.14; B 0.12 -0.01 2.66; B 0.11 2.25 -1.42; B 1.97 -1.53 1.08; B -1.61 -2.15 -0.59; B -1.04 -1.11 2.32; B 1.72 0.08 2.21; B -0.15 -2.43 -1.49; B -2.67 -0.75 -0.69; B 1.17 2.64 -0.18; Ta 0.16 -2.94 0.90; B 1.93 -0.13 -2.43; B -3.05 0.34 0.72; B -2.24 0.17 2.28; Ta -2.41 1.71 -1.31; Ta 0.68 2.38 2.10; Ta 2.31 -2.19 -1.24; B -0.95 1.23 3.14"}, "host_atoms_displaced_over_1_Å_at_the_start": {"B": 4, "Ta": 1}, "rise_in_the_cell's_pressure_on_insertion_GPa": 4.26, "estimated_change_at_a_relaxed_volume_eV": {"solution_energy": -0.25}}}, {"cell": 2, "doubts": ["Some of these results are doubtful; see the notes after them."], "solution_energy_eV": {"r²SCAN": 5.02, "PBEsol": 4.41, "RPBE": 4.65}, "barrier_eV": {"r²SCAN": 2.32, "PBEsol": 2.42, "RPBE": 2.19}, "top_over_the_element_eV": {"r²SCAN": 7.35, "PBEsol": 6.83, "RPBE": 6.84}, "end_over_start_eV": {"r²SCAN": 0.79, "PBEsol": 1.02, "RPBE": 0.78}, "log10_of_the_hop's_rate_per_s": {"100 °C": {"r²SCAN": -18.5, "PBEsol": -19.7, "RPBE": -16.6, "spread": 3.1}, "400 °C": {"r²SCAN": -4.3, "PBEsol": -4.9, "RPBE": -3.2, "spread": 1.7}}, "in_r²SCAN": {"start's_distance_from_the_void_Å": 0.9, "at_the_start": {"neighbours": {"B": {"count": 8, "shortest_Å": 2.36}, "Ta": {"count": 10, "mean_Å": 3.26}}, "charge_e": 1.01, "volume_Å³": 17.1, "moment_μB": 0.0, "atoms_near": "B -1.91 1.14 0.78; B 1.91 1.25 1.09; B -1.43 -1.69 1.24; B -2.41 0.51 -0.88; Ta -0.79 -2.17 -1.41; B 1.49 -2.20 -0.73; B 1.53 2.34 -0.26; Ta 1.90 0.12 -2.15; B 0.51 2.12 -1.92; Ta -0.03 2.57 1.63; Ta 1.10 -0.02 2.86; B -0.55 -1.53 2.61; Ta 3.05 -1.10 0.69; Ta -1.88 2.72 -1.03; Ta -1.12 0.76 -3.19; Ta 0.49 -3.20 1.26; Ta -1.97 0.29 2.99"}, "host_atoms_displaced_over_1_Å_at_the_start": {"B": 5}, "rise_in_the_cell's_pressure_on_insertion_GPa": 5.97, "estimated_change_at_a_relaxed_volume_eV": {"solution_energy": -0.55, "barrier": -0.26}, "at_the_top": {"neighbours": {"B": {"count": 9, "shortest_Å": 2.56, "mean_Å": 2.82}, "Ta": {"count": 11, "shortest_Å": 2.81, "mean_Å": 3.45}}, "charge_e": 1.08, "volume_Å³": 18.0, "moment_μB": 0.0, "atoms_near": "B -1.80 -1.66 0.78; B 1.45 1.90 0.93; B -2.27 1.16 0.34; B 1.00 2.40 -0.67; B 0.92 -2.27 -1.12; B -1.02 -1.38 2.20; Ta 0.51 0.21 2.75; Ta 1.25 0.22 -2.52; Ta -1.41 -2.01 -1.62; Ta -0.58 2.70 1.32; B -2.76 0.47 -1.26; B -0.06 2.16 -2.20; B 1.61 -2.01 2.15; Ta -0.14 -3.25 0.91; B 2.63 1.06 1.87"}, "moving_most_across_the_top": "Ta, 3.7 Å from the guest", "at_the_end": {"neighbours": {"B": {"count": 11, "shortest_Å": 2.44, "mean_Å": 2.91}, "Ta": {"count": 9, "shortest_Å": 2.79, "mean_Å": 3.31}}, "charge_e": 1.19, "volume_Å³": 18.4, "moment_μB": 0.0}, "jump_Å": 1.96, "neighbours_left_behind": 7, "other_atoms_that_moved_over_1_Å": ["Ta 2.0", "B 1.2"], "band": [[0.0, 0.0], [0.0, 0.22], [0.0, 0.49], [0.1, 1.05], [0.2, 1.28], [0.5, 2.09], [0.7, 2.43], [0.8, 1.98], [1.1, 1.01], [1.2, 0.91], [2.0, 0.92]], "band's_warnings": ["neb_end_point"], "proposed_paths_that_gave_no_band": 1, "moved_with_spin": false, "rise_in_the_cell's_pressure_from_start_to_top_GPa": 1.32}, "notes_on_the_results": {"doubts": ["The motion across the top is chiefly that of other atoms, so the barrier of the hopping atom's own step may differ."]}}, {"cell": 2, "solution_energy_eV": {"r²SCAN": 3.6, "PBEsol": 3.51, "RPBE": 3.31}, "barrier_eV": {"r²SCAN": 4.67, "PBEsol": 4.66, "RPBE": 4.5}, "top_over_the_element_eV": {"r²SCAN": 8.27, "PBEsol": 8.17, "RPBE": 7.81}, "end_over_start_eV": {"r²SCAN": 3.57, "PBEsol": 3.47, "RPBE": 3.4}, "log10_of_the_hop's_rate_per_s": {"100 °C": {"r²SCAN": -50.2, "PBEsol": -50.0, "RPBE": -47.9, "spread": 2.3}, "400 °C": {"r²SCAN": -21.8, "PBEsol": -21.7, "RPBE": -20.6, "spread": 1.2}}, "in_r²SCAN": {"start's_distance_from_the_void_Å": 1.5, "at_the_start": {"neighbours": {"B": {"count": 14, "shortest_Å": 2.54, "mean_Å": 2.82}, "Ta": {"count": 11, "shortest_Å": 2.88, "mean_Å": 3.43}}, "charge_e": 1.23, "volume_Å³": 16.6, "moment_μB": 0.0, "atoms_near": "B -2.10 1.37 -0.41; B -1.80 -1.12 -1.48; B 1.88 0.89 -1.68; B -1.85 -1.96 -0.10; B -1.90 0.44 -1.91; B -2.47 0.50 1.06; B 1.06 -2.14 -1.35; B 1.37 -0.81 2.34; B -0.33 -0.96 2.65; Ta 0.30 -2.71 0.93; B -1.57 0.24 2.44; B 1.04 2.62 0.77; Ta 2.75 0.75 0.64; B 2.17 -1.99 -0.18; Ta 0.58 1.23 2.72; Ta 0.01 -0.58 -3.03; B 0.67 1.89 -2.40; B 2.39 -1.62 1.43; Ta -1.53 2.42 1.58; Ta -0.63 3.16 -0.92"}, "host_atoms_displaced_over_1_Å_at_the_start": {"B": 4, "Ta": 2}, "rise_in_the_cell's_pressure_on_insertion_GPa": 7.58, "estimated_change_at_a_relaxed_volume_eV": {"solution_energy": -0.87, "barrier": -0.54}, "at_the_top": {"neighbours": {"B": {"count": 7, "shortest_Å": 2.51, "mean_Å": 2.82}, "Ta": {"count": 9, "shortest_Å": 2.71, "mean_Å": 3.3}}, "charge_e": 0.89, "volume_Å³": 19.2, "moment_μB": 0.0, "atoms_near": "B 1.73 -1.00 -1.51; B -2.49 -0.74 0.06; B 0.56 -0.23 -2.55; Ta -1.83 0.27 1.99; Ta -1.43 2.31 0.01; B -1.90 -1.55 -1.38; B 2.30 0.50 1.57; Ta 2.49 -1.56 0.68; Ta 2.41 1.35 -1.34; Ta 0.52 -0.68 2.99; B -0.90 -2.91 -0.69; B -2.35 -1.84 1.30; B 0.62 3.16 -0.96; B 1.56 1.50 2.70; B -0.17 1.66 3.09; B -0.66 2.82 -2.02; B -3.48 0.56 0.52"}, "moving_most_across_the_top": "B, 3.3 Å from the guest", "at_the_end": {"neighbours": {"B": {"count": 9, "shortest_Å": 2.55, "mean_Å": 2.87}, "Ta": {"count": 10, "shortest_Å": 2.75, "mean_Å": 3.35}}, "charge_e": 1.12, "volume_Å³": 18.7, "moment_μB": 0.0}, "jump_Å": 2.21, "neighbours_left_behind": 12, "other_atoms_that_moved_over_1_Å": ["Ta 2.1", "B 2.0", "B 1.5", "Ta 1.4", "B 1.1"], "band": [[0.0, 0.0], [0.1, 0.62], [0.3, 2.33], [0.8, 4.08], [1.5, 4.77], [1.9, 4.77], [2.0, 4.4], [2.0, 3.81], [2.1, 3.71], [2.2, 3.71], [2.2, 3.67]], "moved_with_spin": false, "rise_in_the_cell's_pressure_from_start_to_top_GPa": 2.08}}, {"cell": 3, "doubts": ["Some of these results are doubtful; see the notes after them."], "solution_energy_eV": {"r²SCAN": 2.11, "PBEsol": 1.68, "RPBE": 1.9}, "barrier_eV": {"r²SCAN": 3.1, "PBEsol": 2.85, "RPBE": 2.95}, "top_over_the_element_eV": {"r²SCAN": 5.21, "PBEsol": 4.53, "RPBE": 4.85}, "end_over_start_eV": {"r²SCAN": 0.78, "PBEsol": 0.93, "RPBE": 0.69}, "log10_of_the_hop's_rate_per_s": {"100 °C": {"r²SCAN": -28.9, "PBEsol": -25.6, "RPBE": -26.9, "spread": 3.3}, "400 °C": {"r²SCAN": -10.0, "PBEsol": -8.2, "RPBE": -8.9, "spread": 1.8}}, "in_r²SCAN": {"start's_distance_from_the_void_Å": 1.5, "at_the_start": {"neighbours": {"B": {"count": 12, "shortest_Å": 2.67, "mean_Å": 2.97}, "Ta": {"count": 10, "shortest_Å": 2.76, "mean_Å": 3.49}}, "charge_e": 1.17, "volume_Å³": 19.0, "moment_μB": 0.0, "atoms_near": "B -1.10 2.26 -0.91; Ta 1.38 -1.48 -1.88; B -1.30 -2.17 -1.12; B -2.29 1.56 0.05; Ta -1.51 0.69 2.29; B 1.75 -2.12 0.68; B 0.47 -0.65 2.72; B -1.05 -1.48 2.24; B 1.53 1.05 -2.40; B -1.26 2.70 0.76; B 2.09 -1.11 2.00; B -2.76 -1.11 -0.95; Ta 1.96 1.09 2.18; B 1.29 2.76 0.88; Ta -2.28 0.88 -2.19; B -0.05 2.67 2.02; B -1.97 -1.37 -2.39"}, "host_atoms_displaced_over_1_Å_at_the_start": {"B": 8, "Ta": 1}, "rise_in_the_cell's_pressure_on_insertion_GPa": 5.68, "estimated_change_at_a_relaxed_volume_eV": {"solution_energy": -0.48, "barrier": -0.03}, "at_the_top": {"neighbours": {"B": {"count": 11, "shortest_Å": 2.49, "mean_Å": 2.88}, "Ta": {"count": 8, "shortest_Å": 2.53, "mean_Å": 3.34}}, "charge_e": 1.06, "volume_Å³": 18.8, "moment_μB": 0.0, "atoms_near": "B 1.06 -0.27 2.24; Ta -1.30 -0.07 -2.17; B 0.95 -2.23 -0.80; B -0.79 0.04 2.57; B 1.63 -1.65 1.41; Ta 0.37 2.00 2.07; B 1.41 0.87 -2.38; B -2.06 -0.93 1.88; B -2.52 1.52 -0.36; B -1.39 2.66 0.34; B 0.78 -2.91 0.67; B -0.04 1.80 -2.55; Ta -1.37 -2.80 -0.35; B -0.08 -2.41 -2.16; Ta 1.28 2.85 -1.11; B -2.85 -1.43 -1.27; B 1.70 -2.19 -2.22; Ta -2.65 1.36 1.95; Ta 3.06 1.03 1.58"}, "moving_most_across_the_top": "Ta, 3.6 Å from the guest", "at_the_end": {"neighbours": {"B": {"count": 11, "shortest_Å": 2.56, "mean_Å": 2.78}, "Ta": {"count": 9, "shortest_Å": 2.93, "mean_Å": 3.39}}, "charge_e": 1.26, "volume_Å³": 17.7, "moment_μB": 0.0}, "jump_Å": 3.61, "neighbours_left_behind": 15, "other_atoms_that_moved_over_1_Å": ["Ta 2.8", "B 1.6", "B 1.5", "B 1.4", "B 1.1", "Ta 1.1"], "band": [[0.0, 0.0], [0.1, 0.24], [0.4, 0.34], [0.8, 0.45], [1.3, 0.63], [1.5, 1.84], [1.6], [1.6, 1.69], [1.7, 1.32], [2.8, 1.45], [3.6, 0.3]], "moved_with_spin": false, "rise_in_the_cell's_pressure_from_start_to_top_GPa": 0.17}, "notes_on_the_results": {"doubts": ["The motion across the top is chiefly that of other atoms, so the barrier of the hopping atom's own step may differ."]}}, {"cell": 3, "took_the_site_of_a_host_atom": "Ta", "solution_energy_eV": {"r²SCAN": 2.44, "PBEsol": 1.96, "RPBE": 2.12}, "barrier_eV": {"r²SCAN": 6.53, "PBEsol": 6.15, "RPBE": 6.22}, "top_over_the_element_eV": {"r²SCAN": 8.98, "PBEsol": 8.11, "RPBE": 8.34}, "end_over_start_eV": {"r²SCAN": 5.38, "PBEsol": 5.21, "RPBE": 5.13}, "log10_of_the_hop's_rate_per_s": {"100 °C": {"r²SCAN": -75.3, "PBEsol": -70.2, "RPBE": -71.1, "spread": 5.1}, "400 °C": {"r²SCAN": -35.8, "PBEsol": -32.9, "RPBE": -33.4, "spread": 2.9}}, "in_r²SCAN": {"start's_distance_from_the_void_Å": 1.8, "at_the_start": {"neighbours": {"B": {"count": 13, "shortest_Å": 2.57, "mean_Å": 2.75}, "Ta": {"count": 10, "shortest_Å": 3.14, "mean_Å": 3.48}}, "charge_e": 1.42, "volume_Å³": 16.9, "moment_μB": 0.0, "atoms_near": "B 0.14 -0.46 -2.52; B 2.60 0.14 0.19; B -1.56 -0.16 -2.14; B -0.88 1.74 1.80; B 2.10 1.61 -0.33; B -2.03 0.44 1.68; B -1.26 -2.33 0.52; B -0.22 2.65 0.53; B -1.41 -1.33 1.91; B 2.32 -1.62 -0.49; B 1.24 -1.76 -1.95; B -2.25 1.30 -1.48; B -1.16 2.63 -1.07; Ta -3.03 -0.73 -0.30; Ta 1.84 1.56 2.04; Ta -1.10 -2.42 -1.98; Ta 2.45 0.40 -2.26; Ta -0.42 0.14 3.47; Ta 2.45 -1.66 1.86; Ta 0.88 -3.46 -0.09"}, "host_atoms_displaced_over_1_Å_at_the_start": {"B": 2, "Ta": 1}, "rise_in_the_cell's_pressure_on_insertion_GPa": 6.2, "estimated_change_at_a_relaxed_volume_eV": {"solution_energy": -0.57, "barrier": -0.17}, "at_the_top": {"neighbours": {"B": {"count": 13, "shortest_Å": 2.57, "mean_Å": 2.95}, "Ta": {"count": 8, "shortest_Å": 2.6, "mean_Å": 3.31}}, "charge_e": 1.13, "volume_Å³": 18.6, "moment_μB": 0.0, "atoms_near": "B -2.49 0.54 0.35; Ta 2.06 1.53 0.46; B 1.62 -0.87 1.90; B 2.52 -0.84 0.43; B 0.35 2.51 -1.00; B 1.26 -1.39 -2.02; Ta -2.10 -1.77 0.60; Ta -2.23 0.11 -1.85; B 1.65 -2.32 0.73; B -0.51 -1.46 -2.54; B 2.85 -0.10 -1.15; B -1.66 -2.14 -1.56; B 0.45 -0.26 -3.09; B -0.71 2.08 -2.33; B 1.49 0.88 2.70; B 0.78 2.34 2.27; Ta 0.24 -3.27 -0.92; Ta -2.17 2.60 -0.73; B -2.77 1.91 1.24"}, "moving_most_across_the_top": "the guest", "at_the_end": {"neighbours": {"B": {"count": 11, "shortest_Å": 2.59, "mean_Å": 2.83}, "Ta": {"count": 9, "shortest_Å": 2.73, "mean_Å": 3.39}}, "charge_e": 1.25, "volume_Å³": 18.2, "moment_μB": 0.0}, "jump_Å": 3.41, "neighbours_left_behind": 15, "other_atoms_that_moved_over_1_Å": ["B 3.2", "B 2.8", "B 2.2", "B 1.7", "Ta 1.5"], "band": [[0.0, 0.0], [0.1, 0.79], [0.3, 1.27], [0.3, 0.83], [0.2, 1.35], [0.2, 1.78], [0.2, 2.37], [1.4, 5.21], [6.59], [3.1, 5.77], [3.4, 5.27]], "other_bands'_tops_eV": ["6.91", "6.92 (unfinished)"], "moved_with_spin": false, "rise_in_the_cell's_pressure_from_start_to_top_GPa": 0.88}}], "run_times": ["a search for paths on the learned potential PET-MAD-S 1.6 (121 atoms): 6,696 s on 16 vCPUs (AMD EPYC).", "r²SCAN relaxations and elastic bands in our DFT code, for a guest in a void, 8 runs (121 atoms): 12 to 68 s each on one H100.", "searches for saddles and their ends with a learned potential, and not DFT, 6 runs (121 atoms): 3 to 19 s each on one shared H100.", "a search for paths on the learned potential PET-MAD-S 1.6, 4 runs (121 atoms): 482 to 1,712 s each on 4 vCPUs (AMD EPYC, Intel Xeon).", "searches for lower electronic states, and single points in r²SCAN, PBEsol and RPBE, in our DFT code, 6 runs (121 atoms): 28 to 75 s each on one H100.", "r²SCAN relaxation of an element's crystal in our DFT code (4 atoms): 338 s on 8 vCPUs (AMD EPYC).", "PBEsol relaxation of an element's crystal in our DFT code (4 atoms): 19 s on 8 vCPUs (AMD EPYC).", "RPBE relaxation of an element's crystal in our DFT code (4 atoms): 20 s on 8 vCPUs (AMD EPYC).", "searches for lower electronic states, and single points in r²SCAN, PBEsol and RPBE, in our DFT code, 3 runs (120 atoms): 27 to 29 s each on one H200."]}